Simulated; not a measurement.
{"formula": "Pb8Zn(BO3)6", "space_group": "R-3", "property": "orbital make-up of the electronic states", "method": {"name": "r²SCAN, with Löwdin's projections of the states", "program": "our DFT code", "known_error": "In our tests on 61 crystals, our DFT code and VASP agreed within 0.05 eV on a centre and 1 point on a share nine times in ten, but another choice of orbitals often changes a share by 10 to 60% of itself, and typically moves a centre by 0.1 eV, or by 0.3 for an early metal's d and 0.7 for a metal's p."}, "notes": ["Our DFT code projects the states on free atoms' orbitals, made orthogonal by Löwdin's method, and our own script averages over energy, so counts and shares are approximate.", "A shell's centre is the mean energy of the middle 80% of its filled states, over all its element's atoms, and its marks are the means around their 10% and 90% points. Its count includes its share of the bonds, so a formally empty shell has one too.", "What a shell has below the lowest energy that is counted, as in the 2s bands of N, O and F, is left out, so its count can be short.", "In our tests against measurement (in arXiv:1505.05245 and arXiv:2007.11150), r²SCAN put the d states of Zn and Cd 1.6 to 3.2 eV too high.", "Energies are from the valence-band top, and states are counted down to −12 eV, or −17 for Pb 6s and Zn 3d. A shell may have gaps between its marks, so its centre is a mean and needn't be a level. Weight in a distant band can pull a mark far out, and the centre too.", "The shares of the highest filled and the lowest empty state are means over any states that are degenerate with them. Those within 0.3 eV can differ, since a flatter band nearby can outweigh that state.", "The rest of the states lies in shells that aren't named, such as most elements' outer s, or in no orbital, as between the atoms. Most metals' empty p shells aren't projected on, so their neighbours' counts and shares take in part of that weight.", "These states are calculated without spin–orbit coupling, which would split Pb 6p.", "The remaining notes are on the crystal's structure and ground state.", "The gap in r²SCAN is typically 20 to 30% too narrow, by our tests.", "With spin–orbit coupling a gap in r²SCAN is usually too narrow, so it needn't be nearer the real one than the gap without."], "structure": {"cell": {"a": 9.59, "c": 18.251}, "sites": [["Pb", "6c", 0, 0, 0.1907], ["Pb", "18f", 0.0333, 0.2695, 0.5853], ["Zn", "3a", 0, 0, 0], ["B", "18f", 0.0183, 0.6034, 0.5724], ["O", "18f", 0.0081, 0.3999, 0.129], ["O", "18f", 0.03, 0.187, 0.072], ["O", "18f", 0.0663, 0.5596, 0.4138]], "relaxed_in": "r²SCAN", "starting_structure": "a calculated one from the Materials Cloud three-dimensional crystals database, as copied in the data set Massive Atomic Diversity"}, "values": {"filled_shells": {"Pb 6s": {"electrons_per_atom": 1.8, "centre_eV": -5.47, "lower_mark_eV": -7.9, "upper_mark_eV": -0.6}, "Pb 6p": {"electrons_per_atom": 1.0, "centre_eV": -3.02, "lower_mark_eV": -5.8, "upper_mark_eV": -0.7}, "Zn 3d": {"electrons_per_atom": 10.0, "centre_eV": -4.05, "lower_mark_eV": -5.6, "upper_mark_eV": -2.3}, "B 2p": {"electrons_per_atom": 1.0, "centre_eV": -4.61, "lower_mark_eV": -6.7, "upper_mark_eV": -2.8}, "O 2p": {"electrons_per_atom": 4.9, "centre_eV": -3.0, "lower_mark_eV": -6.4, "upper_mark_eV": -0.7}}, "shares_within_0.3_eV_of_the_valence_band_top_percent": {"O 2p": 73, "Pb 6s": 19, "Pb 6p": 6, "Zn 3d": 1, "B 2p": 1, "the rest": 2}, "shares_within_0.3_eV_of_the_conduction_band_bottom_percent": {"Pb 6p": 68, "O 2p": 15, "Pb 6s": 4, "B 2p": 2, "the rest": 12}, "shares_of_the_highest_filled_state_percent": {"O 2p": 69, "Pb 6s": 22, "Pb 6p": 7, "the rest": 2}, "shares_of_the_lowest_empty_state_percent": {"Pb 6p": 69, "O 2p": 14, "Pb 6s": 3, "B 2p": 2, "the rest": 12}}, "ground_state": {"method": "r²SCAN", "program": "our DFT code", "energy_above_hull_meV_per_atom": 6, "magnetic_order": "none"}, "run_times": {"this_property": ["Our DFT code, r²SCAN single point with density of states (33 atoms, 4×4×4 k-mesh, 8×8×8 k-mesh for the density of states): 63 s on 16 vCPUs (AMD EPYC)."]}}